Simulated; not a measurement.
{"formula": "Ba2PtAg", "space_group": "P2_1/m", "property": "plasma frequency and Fermi velocity", "method": {"name": "r²SCAN", "program": "The DFT code and BoltzTraP2 26.3.1", "known_error": "In our tests on 28 metals, its plasma frequencies missed the measured ones by 13% in the median and were mostly too high, most of all in the magnets Fe and FeSn, at 1.7 and 2.6 times the measured."}, "notes": ["BoltzTraP2 interpolated the bands from 600 irreducible k-points. The sums over the Fermi surface are at 300 K, without spin–orbit coupling. The plasma frequency is Drude's, unscreened. All electrons are taken to have one mean free path λ, which isn't calculated. Correlations that make electrons heavier are left out."], "structure": {"cell": {"a": 6.516, "b": 4.718, "c": 9.035, "beta": 110.92}, "sites": [["Ba", "2e", 0.2167, 0.25, 0.4398], ["Ba", "2e", 0.2329, 0.25, 0.9216], ["Pt", "2e", 0.6404, 0.25, 0.2853], ["Ag", "2e", 0.6444, 0.25, 0.7833]], "relaxed_in": "r²SCAN", "starting_structure": "a calculated one from the Alexandria database"}, "values": {"plasma_frequency_eV": 3.32, "rms_fermi_velocity_1e5_m_per_s": 5.01, "resistivity_times_mean_free_path_1e-16_ohm_m2": 23.7, "lowest_plasma_frequency_eV": 3.0, "highest_plasma_frequency_eV": 3.59, "resistivity_times_mean_free_path_along_best_axis_1e-16_ohm_m2": 21.5, "resistivity_times_mean_free_path_along_worst_axis_1e-16_ohm_m2": 28.5}, "ground_state": {"method": "r²SCAN", "program": "dft", "energy_above_hull_meV_per_atom": 23, "magnetic_order": "none"}, "notes_on_the_results": {"notes": ["The plasma frequency is 3.59 eV along b, 3.33 at 4° from c and 3.00 at 4° from the normal to the bc plane, with a root mean square of 3.32. On their own k-mesh, these sums have 0.54 states per eV and atom at the Fermi level.", "The resistivity times λ is 21.5 × 10⁻¹⁶ Ω m² along b, 22.2 at 2° from c and 28.5 at 2° from the normal to the bc plane, with a harmonic mean of 23.7."]}, "run_times": {"this_property": ["r²SCAN single point with band energies, 5 runs (8 atoms, 180 k-points): from 10 s (bands at 84 k-points) to 20 s (bands at 600 k-points) on 16 vCPUs (AMD EPYC), summing to 78 s.", "BoltzTraP2, band interpolation and Boltzmann transport, 3 runs (8 atoms, 4 bands): from 3 s (84 irreducible k-points) to 5 s (600 irreducible k-points) on 4 vCPUs (AMD EPYC), summing to 11 s.", "Together these used 22 vCPU-minutes."]}}